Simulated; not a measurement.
{"formula": "Sr3EuN2I2", "space_group": "P3m1", "property": "Bader charges", "method": {"name": "r²SCAN+rVV10, with Bader's analysis of the density", "program": "our DFT code", "known_error": "In our tests on over 100 crystals, our DFT code's and VASP's mean charges of an element differed by 0.01 e in the median, and by about 0.3 e at most, in perchlorates, where our DFT code's match a calculation with all the electrons."}, "notes": ["Sites are numbered by element in the order of the structure's list, and are given only where an element's atoms differ by 0.05 e or more.", "A Bader charge is not an oxidation state: in a salt it's usually smaller, and in an alloy it also counts how the atoms share the space.", "Our own script averages the atoms' charges, and gives any maximum of the density on a bond between two like atoms of a non-metal or metalloid to those atoms.", "The values leave out spin–orbit coupling.", "The remaining notes are on the crystal's structure and ground state.", "r²SCAN can make the volume of a compound of divalent Eu 5% too small.", "r²SCAN puts europium's filled 4f states too high, so the real gap may be much wider than r²SCAN's.", "The ground state's two gaps alone don't show whether spin–orbit coupling has inverted the bands.", "With spin–orbit coupling a gap in r²SCAN+rVV10 is usually too narrow, unless the bands are inverted, so it needn't be nearer the real one than the gap without.", "r²SCAN+rVV10 can choose the wrong magnetic order, or give one to a crystal that really has none."], "caution": "The crystal's structure or ground state is in some doubt; see the notes after the results.", "values": {"mean_charges_e": {"Sr": 1.41, "Eu": 1.37, "N": -1.98, "I": -0.82}, "charges_of_unlike_sites_e": {"N1": -2.01, "N2": -1.95}, "mean_basin_volumes_Å3": {"Sr": 19.4, "Eu": 20.9, "N": 22.5, "I": 42.2}}, "structure": {"cell": {"a": 3.959, "c": 15.343}, "sites": [["Sr", "1a", 0, 0, 0], ["Sr", "1a", 0, 0, 0.3322], ["Sr", "1b", "1/3", "2/3", 0.504], ["Eu", "1b", "1/3", "2/3", 0.8307], ["N", "1c", "2/3", "1/3", 0.4171], ["N", "1c", "2/3", "1/3", 0.9115], ["I", "1a", 0, 0, 0.6697], ["I", "1b", "1/3", "2/3", 0.1645]], "relaxed_in": "r²SCAN+rVV10", "starting_structure": "a calculated one from the Open Quantum Materials Database"}, "ground_state": {"method": "r²SCAN+rVV10", "program": "our DFT code", "energy_above_hull_meV_per_atom": 12, "magnetic_order": "ferromagnetic", "kind_of_order_is_decided_in_this_method": false}, "notes_on_the_results": {"notes": ["The remaining notes are on the crystal's structure and ground state.", "The magnetic order is undecided, since the lowest states are too close to rank with confidence."]}, "run_times": {"this_property": ["Our DFT code, r²SCAN+rVV10 single point with Bader charges (8 atoms, 288 k-points, spin-polarised): 31 s on 16 vCPUs (Intel Xeon)."]}}